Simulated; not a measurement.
{"formula": "Mg2TiRh4Ge", "space_group": "P4/mmm", "property": "plasma frequency and Fermi velocity", "method": {"name": "r²SCAN", "program": "The DFT code and BoltzTraP2 26.3.1", "known_error": "In our tests on 28 metals, its plasma frequencies missed the measured ones by 13% in the median and were mostly too high, most of all in the magnets Fe and FeSn, at 1.7 and 2.6 times the measured."}, "notes": ["BoltzTraP2 interpolated the bands from 432 irreducible k-points. The sums over the Fermi surface are at 300 K, without spin–orbit coupling. The plasma frequency is Drude's, unscreened. All electrons are taken to have one mean free path λ, which isn't calculated. Correlations that make electrons heavier are left out."], "values": {"plasma_frequency_eV": 3.75, "rms_fermi_velocity_1e5_m_per_s": 5.55, "resistivity_times_mean_free_path_1e-16_ohm_m2": 21.1, "lowest_plasma_frequency_eV": 3.36, "highest_plasma_frequency_eV": 4.41, "resistivity_times_mean_free_path_along_best_axis_1e-16_ohm_m2": 15.1, "resistivity_times_mean_free_path_along_worst_axis_1e-16_ohm_m2": 26.3}, "structure": {"cell": {"a": 4.282, "c": 6.177}, "sites": [["Mg", "1a", 0, 0, 0], ["Mg", "1d", 0.5, 0.5, 0.5], ["Ti", "1b", 0, 0, 0.5], ["Rh", "4i", 0, 0.5, 0.2458], ["Ge", "1c", 0.5, 0.5, 0]], "relaxed_in": "r²SCAN", "starting_structure": "a calculated one from the Open Quantum Materials Database"}, "ground_state": {"method": "r²SCAN", "program": "dft", "energy_above_hull_meV_per_atom": 1, "magnetic_order": "none"}, "notes_on_the_results": {"notes": ["The plasma frequency is 3.36 eV in the ab plane and 4.41 along c, with a root mean square of 3.75. On their own k-mesh, these sums have 0.25 states per eV and atom at the Fermi level.", "The resistivity times λ is 26.3 × 10⁻¹⁶ Ω m² in the ab plane and 15.1 along c, with a harmonic mean of 21.1."]}, "run_times": {"this_property": ["r²SCAN single point with band energies, 2 runs (8 atoms, 392 k-points): 16 s (bands at 75 k-points) and 17 s (bands at 180 k-points) on 4 vCPUs (AMD EPYC).", "r²SCAN single point with band energies, 3 runs (8 atoms, 392 k-points): from 9 s (bands at 432 k-points) to 10 s (bands at 320 k-points) on 16 vCPUs (AMD EPYC), summing to 29 s.", "BoltzTraP2, band interpolation and Boltzmann transport, 3 runs (8 atoms, 5 bands): from 6 s (75 irreducible k-points) to 8 s (432 irreducible k-points) on 4 vCPUs (Intel Xeon), summing to 21 s.", "Together these used 11 vCPU-minutes."]}}